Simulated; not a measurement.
{"formula": "C8H10N4", "space_group": "P2_1/c", "property": "spin–orbit splittings at the band edges", "method": {"name": "r²SCAN with spin–orbit coupling", "program": "dft", "known_error": "In our tests on 11 semiconductors with no atom heavier than tellurium, r²SCAN's split-off energies were typically 5% under the measured ones (in Carrier and Wei, arXiv:cond-mat/0403409), while its gaps are usually too narrow, and its spin splittings have had only one test against measurement (Sakano et al., arXiv:1205.3005)."}, "notes": ["The bands, and so the gap, were made self-consistent with spin–orbit coupling, with no atom moved.", "The crystal has an inversion, which with time reversal keeps every level twofold, so no band's spins are split.", "Coordinates of k are in the reciprocal axes of the conventional cell.", "The remaining notes are on the crystal's structure and ground state.", "In a crystal of molecules, the gap in r²SCAN+rVV10 was typically 35 to 45% narrower than by G₀W₀ in our tests."], "values": {"r²SCAN_gap_without_the_coupling_eV": 3.08, "r²SCAN_gap_with_the_coupling_eV": 3.08, "valence_top_at": "zone-boundary point k = (0.5, 0, 0)", "conduction_bottom_at": "near k = (0.38, 0, −0.46)", "valence_spin_splitting_meV": 0, "valence_spin_splitting_coefficient_α_eV_Å": 0, "conduction_spin_splitting_meV": 0, "conduction_spin_splitting_coefficient_α_eV_Å": 0}, "structure": {"cell": {"a": 4.96, "b": 7.568, "c": 9.628, "beta": 100.12}, "sites": [["C", "4e", 0.0718, 0.1186, 0.4035], ["C", "4e", 0.1553, 0.5089, 0.1371], ["C", "4e", 0.2254, 0.1096, 0.5382], ["C", "4e", 0.317, 0.5166, 0.2828], ["H", "4e", -0.0177, 0.5918, 0.3638], ["H", "4e", 0.1285, 0.2144, 0.3304], ["H", "4e", 0.2804, 0.5791, 0.486], ["H", "4e", 0.397, 0.1992, 0.5664], ["H", "4e", 0.3628, 0.5866, 0.7687], ["N", "4e", 0.1896, 0.5908, 0.3817], ["N", "4e", 0.4329, 0.5399, 0.6826]], "relaxed_in": "r²SCAN+rVV10", "starting_structure": "a measured one from the Crystallography Open Database"}, "ground_state": {"method": "r²SCAN+rVV10", "program": "dft", "energy_above_hull_meV_per_atom": 131, "magnetic_order": "none"}, "notes_on_the_results": {"notes": ["Without the coupling, neither edge is a threefold level that lies clear of the other bands, so no split-off energy is given.", "The remaining notes are on the crystal's structure and ground state.", "Its volume ends 8% smaller than in the measured structure from which it began. The calculation leaves out thermal and zero-point expansion."]}, "run_times": {"this_property": ["r²SCAN single point (44 atoms, 30 k-points): 12 s on 4 vCPUs (AMD EPYC).", "r²SCAN single point (44 atoms, 108 k-points): 7 s on 16 vCPUs (AMD EPYC).", "r²SCAN single point with band energies, 3 runs (44 atoms, 30 k-points): from 7 s (bands at 37 k-points) to 10 s (bands at 77 k-points) on 16 vCPUs (AMD EPYC), summing to 26 s.", "r²SCAN+SOC single point with band energies (44 atoms, 30 k-points, with a search for the band edges over many further k-points): 14 s on 16 vCPUs (AMD EPYC).", "Together these used 13 vCPU-minutes."]}}